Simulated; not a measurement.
{"formula": "Ti2RhIr", "space_group": "Fm-3m", "property": "magnetic ground state among collinear orders", "method": {"name": "r²SCAN", "program": "dft", "known_error": "On metals with no moment on V to Ni or in an f shell in our tests, it told rightly whether a magnet has a net moment or is an antiferromagnet in 4 of 7, gave moments to 7 of 18 that have no magnetic order, and made weak magnets' moments several times too large. Its competing phases and elements may have used any of our builds. Put on one zero, their energies agreed within 0.13 meV per atom in nine of ten, but about one magnetic run in fifty ended in another state."}, "notes": ["The moments are spins alone, and a site's is that within a sphere whose radius is about 0.4 of its atom's shortest bond.", "The values with spin–orbit coupling rest on a further run, with no atom moved and the spins started along c. All the others leave it out.", "The magnetic orders were compared without spin–orbit coupling, which is strong on Rh, and can change which is lowest."], "caution": "Some of these results are doubtful; see the notes after them.", "structure": {"cell": {"a": 6.194}, "sites": [["Ti", "8c", 0.25, 0.25, 0.25], ["Rh", "4a", 0, 0, 0], ["Ir", "4b", 0.5, 0.5, 0.5]], "relaxed_in": "r²SCAN", "starting_structure": "a calculated one from the Materials Project"}, "values": {"magnetic_order": "antiferromagnetic", "kind_of_order_is_decided_in_this_method": false, "net_moment_μB_per_formula_unit": 0.0, "site_moments_μB": {"Ti": [0.09, -0.09], "Rh": [0.38, -0.38]}, "with_spin_orbit": {"sizes_of_spin_moments_μB": {"Rh": 0.38}}, "without_it_on_the_same_k_points": {"sizes_of_spin_moments_μB": {"Rh": 0.38}}, "list_of_orders": [{"order": "the ground state's order (spins opposed in half of the Rh–Rh pairs at 4.38 Å)", "energy_meV_per_magnetic_atom": -9.2}, {"order": "parallel spins (0.2 μB on Rh)", "energy_meV_per_magnetic_atom": -4.9}, {"order": "no moments", "energy_meV_per_magnetic_atom": 0}]}, "ground_state": {"method": "r²SCAN", "program": "dft", "energy_above_hull_meV_per_atom": 52}, "notes_on_the_results": {"notes": ["By their coarse meshes of k-points, the list's energies can be several meV off.", "The crystal lies 52 meV per atom above another structure of this formula, one built by analogy with a form of Hf₂RhIr, in space group Cmcm.", "The magnetic order is undecided, since the lowest states are too close to rank with confidence. One of them has a net moment of 0.4 μB per formula unit, and the values are for another. Spins are opposed in half of the Rh–Rh pairs at 4.38 Å and in all at 6.19 Å. The spins form alternating (111) layers, 3.6 Å apart. DFT often gives a metal weak moments that the real one lacks, so this one's may not be real.", "This is the lowest state found from ten collinear starts. The list's distances and energies, per Rh, are from rougher runs with fewer k-points, on the structure relaxed from parallel spins. With the two compared states relaxed and with the full k-points, this state lies 7.9 meV per Rh below the state without moments."]}}